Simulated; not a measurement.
{"formula": "C11H8IN3O", "space_group": "P-1", "property": "electric field gradients and quadrupole couplings", "method": {"name": "r²SCAN+rVV10", "program": "dft", "known_error": "In our tests on 74 crystals, 83 quadrupole couplings of various elements lay typically 10% from the measured ones, and within 25% four times in five, though small ones can be far off."}, "notes": ["The gradients are for atoms at rest. Vzz is the tensor's principal value of largest size. A coupling is the size of eQVzz/h, for the isotope's tabulated quadrupole moment Q (Stone, IAEA, INDC(NDS)-0833, 2021). A site's number counts its element's sites in the structure's order.", "Spin–orbit coupling is left out, which can move the gradients at and beside I. In our tests it moved some heavy elements' by next to nothing, and Bi's in Bi₂Se₃ by over half.", "Our tests had no ²H, and no ¹⁴N in a molecule. Where water or a CH₃, NH₃ or NH₄ group turns, a measured coupling is an average, and can be far smaller.", "The remaining notes are on the crystal's structure and ground state.", "In a crystal of molecules, the gap in r²SCAN+rVV10 was typically 35 to 45% narrower than by G₀W₀ in our tests."], "values": {"sites": {"C1": {"Vzz_1e21_V_per_m2": 2.68, "asymmetry": 0.14}, "C2": {"Vzz_1e21_V_per_m2": 3.1, "asymmetry": 0.65}, "C3": {"Vzz_1e21_V_per_m2": 2.56, "asymmetry": 0.35}, "C4": {"Vzz_1e21_V_per_m2": -3.03, "asymmetry": 0.08}, "C5": {"Vzz_1e21_V_per_m2": 2.37, "asymmetry": 0.59}, "C6": {"Vzz_1e21_V_per_m2": 3.33, "asymmetry": 0.54}, "C7": {"Vzz_1e21_V_per_m2": 3.0, "asymmetry": 0.63}, "C8": {"Vzz_1e21_V_per_m2": -2.93, "asymmetry": 0.44}, "C9": {"Vzz_1e21_V_per_m2": 2.54, "asymmetry": 0.22}, "C10": {"Vzz_1e21_V_per_m2": 3.41, "asymmetry": 0.59}, "C11": {"Vzz_1e21_V_per_m2": 2.73, "asymmetry": 0.17}, "H1": {"Vzz_1e21_V_per_m2": 2.85, "asymmetry": 0.07, "isotope": "2H", "quadrupole_coupling_size_MHz": 0.197, "highest_NQR_line_MHz": 0.151}, "H2": {"Vzz_1e21_V_per_m2": 2.76, "asymmetry": 0.07, "isotope": "2H", "quadrupole_coupling_size_MHz": 0.191, "highest_NQR_line_MHz": 0.146}, "H3": {"Vzz_1e21_V_per_m2": 3.33, "asymmetry": 0.18, "isotope": "2H", "quadrupole_coupling_size_MHz": 0.23, "highest_NQR_line_MHz": 0.183}, "H4": {"Vzz_1e21_V_per_m2": 2.71, "asymmetry": 0.08, "isotope": "2H", "quadrupole_coupling_size_MHz": 0.188, "highest_NQR_line_MHz": 0.145}, "H5": {"Vzz_1e21_V_per_m2": 2.91, "asymmetry": 0.05, "isotope": "2H", "quadrupole_coupling_size_MHz": 0.201, "highest_NQR_line_MHz": 0.153}, "H6": {"Vzz_1e21_V_per_m2": 2.89, "asymmetry": 0.07, "isotope": "2H", "quadrupole_coupling_size_MHz": 0.2, "highest_NQR_line_MHz": 0.153}, "H7": {"Vzz_1e21_V_per_m2": 2.76, "asymmetry": 0.09, "isotope": "2H", "quadrupole_coupling_size_MHz": 0.19, "highest_NQR_line_MHz": 0.147}, "H8": {"Vzz_1e21_V_per_m2": 2.74, "asymmetry": 0.06, "isotope": "2H", "quadrupole_coupling_size_MHz": 0.189, "highest_NQR_line_MHz": 0.145}, "O": {"Vzz_1e21_V_per_m2": -15.4, "asymmetry": 0.18, "isotope": "17O", "quadrupole_coupling_size_MHz": 9.54, "highest_NQR_line_MHz": 2.84}, "N1": {"Vzz_1e21_V_per_m2": -6.68, "asymmetry": 0.35, "isotope": "14N", "quadrupole_coupling_size_MHz": 3.3, "highest_NQR_line_MHz": 2.76}, "N2": {"Vzz_1e21_V_per_m2": -10.1, "asymmetry": 0.45, "isotope": "14N", "quadrupole_coupling_size_MHz": 5.0, "highest_NQR_line_MHz": 4.31}, "N3": {"Vzz_1e21_V_per_m2": -10.3, "asymmetry": 0.47, "isotope": "14N", "quadrupole_coupling_size_MHz": 5.07, "highest_NQR_line_MHz": 4.41}, "I": {"Vzz_1e21_V_per_m2": 107, "asymmetry": 0.04, "Vzz_axis": "towards a neighbouring C", "isotope": "127I", "quadrupole_coupling_size_MHz": 1788, "highest_NQR_line_MHz": 536}}}, "structure": {"cell": {"a": 5.887, "b": 7.419, "c": 12.852, "alpha": 80.42, "beta": 84.88, "gamma": 68.51}, "sites": [["C", "2i", 0.0167, 0.0048, 0.2107], ["C", "2i", 0.0418, 0.518, 0.2202], ["C", "2i", 0.0856, 0.905, 0.3112], ["C", "2i", 0.0909, 0.1242, 0.6147], ["C", "2i", 0.17, 0.5919, 0.6441], ["C", "2i", 0.1694, 0.4006, 0.8382], ["C", "2i", 0.1799, 0.6998, 0.5356], ["C", "2i", 0.2269, 0.9237, 0.8158], ["C", "2i", 0.3365, 0.0468, 0.6416], ["C", "2i", 0.3814, 0.5105, 0.7027], ["C", "2i", 0.4045, 0.947, 0.7414], ["H", "2i", 0.1556, 0.0221, 0.1529], ["H", "2i", 0.1664, 0.3226, 0.9174], ["H", "2i", 0.176, 0.2583, 0.4702], ["H", "2i", 0.2125, 0.5315, 0.1875], ["H", "2i", 0.2755, 0.8463, 0.3309], ["H", "2i", 0.4045, 0.1127, 0.2395], ["H", "2i", 0.4737, 0.0688, 0.5842], ["H", "2i", 0.4495, 0.4751, 0.3311], ["O", "2i", 0.3692, 0.721, 0.4983], ["N", "2i", 0.0367, 0.2303, 0.5138], ["N", "2i", 0.0418, 0.4227, 0.3175], ["N", "2i", 0.3817, 0.4141, 0.7999], ["I", "2i", 0.3343, 0.7838, 0.9685]], "relaxed_in": "r²SCAN+rVV10", "starting_structure": "a measured one from the Crystallography Open Database"}, "ground_state": {"method": "r²SCAN+rVV10", "program": "dft", "energy_above_hull_meV_per_atom": 281, "magnetic_order": "none"}, "notes_on_the_results": {"notes": ["By Löwdin's projections, I's p orbital along the axis of Vzz holds 1.09 electrons, and the two across it 1.94 each on average. These counts move charge from anions to cations, so they compare only between sites with like neighbours, and to about 0.03 electron. In our tests such counts followed large changes of a gradient, but not always those of about 10%.", "The remaining notes are on the crystal's structure and ground state.", "Its volume ends 7% smaller than in the measured structure from which it began. The calculation leaves out thermal and zero-point expansion."]}, "run_times": {"this_property": ["r²SCAN+rVV10 single point with electric field gradients (48 atoms, 100 k-points): 22 s on 16 vCPUs (AMD EPYC).", "r²SCAN+rVV10 single point (48 atoms, 100 k-points): 37 s on 16 vCPUs (AMD EPYC).", "Together these used 16 vCPU-minutes."]}}